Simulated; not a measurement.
{"formula": "Ag2SiP2", "space_group": "I-42d", "property": "relaxed structure and formation energy", "method": {"name": "r²SCAN", "program": "dft", "known_error": "On compounds other than oxides and halides in our tests, it missed measured formation enthalpies by 0.06 eV per atom and volumes by 1.6% on average. Its competing phases and elements may have used any of our builds. Put on one zero, their energies agreed within 0.13 meV per atom in nine of ten, but about one magnetic run in fifty ended in another state."}, "notes": ["A learned potential took the relaxation's first steps, and DFT finished it. No distortion of lower symmetry was looked for, except any that an order of spins or orbitals brings, so the crystal may be unstable against one.", "The hull is built from a list of measured and predicted phases of these elements, in the same method. Most of those were relaxed by a learned potential and then loosely by DFT, which in a few left the potential's cell as it was.", "In our tests the cohesive energies of 22 transition metals missed by 0.4 eV per atom on average, and a compound carries its elements' errors in proportion.", "The formation energy is relative to fcc Ag, diamond Si and black P (measured enthalpies usually start from red P or else from white P, which lies higher).", "Our list of phases has no other structure of this formula, so none was compared.", "The relaxed crystal is itself among the listed phases, one from the Materials Project."], "caution": "Some of these results are doubtful; see the notes after them.", "structure": {"cell": {"a": 6.562, "c": 8.524}, "sites": [["Ag", "8d", 0.4483, 0.25, 0.125], ["Si", "4a", 0, 0, 0], ["P", "8d", 0.8302, 0.25, 0.125]], "relaxed_in": "r²SCAN", "before_relaxation": {"source": "a calculated one from the Materials Project", "space_group": "I-42d", "cell": {"a": 6.549, "c": 8.53}, "sites": [["Ag", "8d", 0.4475, 0.25, 0.125], ["Si", "4a", 0, 0, 0], ["P", "8d", 0.8301, 0.25, 0.125]]}}, "values": {"formation_energy_eV_per_atom": -0.116, "energy_above_hull_meV_per_atom": 0, "cohesive_energy_eV_per_atom": 3.55, "band_gap_eV": 0.36, "gap_is_direct": false, "least_direct_gap_eV": 0.38, "density_g_per_cm3": 5.53, "volume_Å3_per_atom": 18.35, "magnetic_order": "none", "dimensions_of_bonding": 3, "is_polar": false, "nearest_neighbours_Å": {"Si–P": 2.25, "Ag–P": 2.51}, "neighbours": {"Ag": "3 P (1 at 2.51 and 2 at 2.55 Å) and 4 Ag at 3.19 Å [AgP₃ trigonal plane]", "Si": "4 P at 2.25 Å [SiP₄ tetrahedron, angles 103 to 123°]", "P": "2 Si at 2.25 Å (121° apart) and 3 Ag (1 at 2.51 and 2 at 2.55 Å)"}, "shortest_distances_of_other_pairs_Å": {"Ag–Si": 3.53, "Si–Si": 3.91}, "lowest_mixture_of_other_formulas": [{"formula": "AgSi2P3", "space_group": "Imm2", "share_of_atoms": 0.6, "formation_energy_eV_per_atom": -0.157, "structure_is_from": "our own calculations"}, {"formula": "Ag", "share_of_atoms": 0.273}, {"formula": "Ag3P11", "space_group": "Cm", "share_of_atoms": 0.127, "formation_energy_eV_per_atom": -0.06, "structure_is_from": "the Materials Project"}], "energy_above_that_mixture_meV_per_atom": -15}, "notes_on_the_results": {"notes": ["With a gap as narrow as this crystal's, r²SCAN can put the wrong valley lowest, as it does in Ge.", "Through its 3 P, Ag shares corners with 6 Ag (Ag–P–Ag 78 to 156°) and 6 Si. Through its 4 P, Si shares corners with 12 Ag and 4 Si (Si–P–Si 121°).", "No moments survive from a start with parallel spins.", "The band gap is indirect, from Γ to a point near k = (0, 0, 0.14). At their nearest, the two edges' k-points lie 0.10 Å⁻¹ apart. The least direct gap lies at Γ. Here k is in the reciprocal axes of the conventional cell.", "In r²SCAN, a gap as narrow as this crystal's is often half the real one, or less."]}, "run_times": {"relaxation_and_ground_state": ["r²SCAN single point, 5 runs (10 atoms): from 7 s (192 k-points) to 11 s (75 k-points, spin-polarised) on 4 vCPUs (AMD EPYC), summing to 44 s.", "r²SCAN relaxation (10 atoms, 5×5×5 k-mesh, 4 steps): 11 s on 4 vCPUs (Intel Xeon).", "r²SCAN single point with band energies, 5 runs (10 atoms, 5×5×5 k-mesh): from 5 s (bands at 3 k-points) to 12 s (bands at 66 k-points) on 4 vCPUs, summing to 44 s.", "Together these used 6.6 vCPU-minutes."]}}